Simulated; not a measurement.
{"formula": "K8I4BrCl3", "space_group": "R-3m", "property": "Bader charges", "method": {"name": "r²SCAN+rVV10, with Bader's analysis of the density", "program": "our DFT code", "known_error": "In our tests on over 100 crystals, our DFT code's and VASP's mean charges of an element differed by 0.01 e in the median, and by about 0.3 e at most, in perchlorates, where our DFT code's match a calculation with all the electrons."}, "notes": ["A Bader charge is not an oxidation state: in a salt it's usually smaller, and in an alloy it also counts how the atoms share the space.", "Our own script averages the atoms' charges, and gives any maximum of the density on a bond between two like atoms of a non-metal or metalloid to those atoms.", "The values leave out spin–orbit coupling.", "The remaining notes are on the crystal's structure and ground state.", "The gap of a halide in r²SCAN+rVV10 is typically 25 to 35% too narrow, by our tests.", "With spin–orbit coupling a gap in r²SCAN+rVV10 is usually too narrow, so it needn't be nearer the real one than the gap without."], "structure": {"cell": {"a": 9.4, "c": 23.138}, "sites": [["K", "6c", 0, 0, 0.2401], ["K", "18h", 0.1638, 0.8362, 0.0922], ["I", "3a", 0, 0, 0], ["I", "9e", 0.5, 0, 0], ["Br", "3b", 0, 0, 0.5], ["Cl", "9d", 0.5, 0, 0.5]], "relaxed_in": "r²SCAN+rVV10", "starting_structure": "a calculated one from the Alexandria database"}, "values": {"mean_charges_e": {"K": 0.84, "I": -0.81, "Br": -0.84, "Cl": -0.86}, "mean_basin_volumes_Å3": {"K": 22.3, "I": 59.1, "Br": 47.6, "Cl": 42.0}}, "ground_state": {"method": "r²SCAN+rVV10", "program": "our DFT code", "energy_above_hull_meV_per_atom": 16, "magnetic_order": "none"}, "run_times": {"this_property": ["Our DFT code, r²SCAN+rVV10 single point with Bader charges (16 atoms, 4×4×4 k-mesh): 43 s on 4 vCPUs (Intel Xeon)."]}}